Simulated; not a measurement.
{"material": "amorphous Sc₀.₇Al₀.₃O₁.₅ on InSb", "family": "amorphous insulators on silicon, germanium and other cubic channels", "design": {"channel": "InSb", "host": "Sc", "guest": "Al", "share": 0.3, "nitrogen": 0}, "what": "one periodic stack of amorphous Sc₀.₇Al₀.₃O₁.₅ and InSb(001), with two interfaces", "formula": "Al24In48Sc56O132Sb40", "method": "A stack is periodic, with two abrupt interfaces on InSb(001), and has no native oxide, interlayer, hydrogen or fixed charge. Both of the channel's faces end in In. The insulator has just enough extra anions to take the electrons of the faces' cut bonds. The insulator was melted and quenched between the faces by the learned potential PET-MAD, with every mass set to 25 u, under restraints that keep the channel whole, its back bonds free of anions, the anions apart and the film unpolarised. Then r²SCAN relaxed it for up to about eight steps at one k-point, with the channel's inner planes held, and lined up the two sides by the potentials at their atoms. The insulator's edges are medians over 6 cells of the glass alone, which PET-MAD quenched and r²SCAN relaxed. They are from PBE0 with 1/ε∞ of exact exchange, in one snapshot of PET-MAD's zero-point and 300 K vibrations. The channel's edges are HSE06's at r²SCAN's lattice, with the valence edge raised as spin–orbit coupling raises r²SCAN's. The code is our DFT code, but for the channel's lattice and spin–orbit shift and the glass's ε∞, which are VASP's.", "check_against_measurements": {"summary": "This method failed its check, against internal photoemission from one group on 12 channels and photoemission from seven groups on silicon. Between channels, a change in the insulator's conduction edge over the channel's valence edge was 0.68 eV off (root mean square), where 0.5 was allowed and predicting no change gives 0.70. A change of insulator was 0.69 eV off for electrons, against 0.64, and 0.87 for holes, against 0.92. Without silica, both were about twice as far off as predicting no change. Against internal photoemission, the conduction edges of insulators other than silica lay 0.5 eV too low on silicon, on average, and 0.5 eV too high on germanium. Barriers for holes were 0.7 eV too high on average, and Al₂O₃'s and HfO₂'s on silicon 0.9 to 2.3 eV too high. Nine of the alloy channels weren't compared, SiGe among them. The channel's gap, which the barrier for electrons subtracts, is unchecked, as are the density, the permittivity and the bonds.", "properties": {}}, "caveats": ["The potential feels no long-range field, and it sets where the ions near the interface end up, and so the interface's dipole. Melting eight pairs again in r²SCAN moved their mean barriers by up to 0.7 eV, and the standard errors leave that out.", "A stack has a gap if r²SCAN gives it over 0.3 eV at its one k-point. The others are averaged in, and the mean is unsound if they are the majority.", "By our own rule, a cell is partly crystallised if its cations' strongest Bragg peak is over half a perfect crystal's. Glassy ones have 0.15 to 0.4 of it, and some lie between.", "The hybrid's gaps of these glasses can miss those of real films by about 2 eV either way. Silica's is 9.9 eV against a measured 8.9 (Afanas'ev and Stesmans, 2000)."], "caution": "Some of these results are doubtful; see the notes after them.", "this_stack": {"electron_barrier_ev": 3.634, "hole_barrier_ev": 2.647, "r2scan_gap_at_one_k_point_ev": 1.013}, "mean_of_all_stacks": {"electron_barrier_ev": 3.36, "hole_barrier_ev": 2.921, "percent_with_a_gap": 100.0}, "partly_crystallised": false, "strongest_bragg_peak_of_the_cations": 0.128, "mean_atom_of_the_channel_faces": {"bonds_to_insulator_anions": 2.188, "bonds_to_insulator_cations": 0.375, "bonds_along_the_face": 0.0, "share_with_under_four_bonds": 0.0}, "largest_force_left_ev_angstrom": 0.043, "quench_ps": 14.1, "structure_from_learned_potential": {"lattice_angstrom": [[13.113, 0.0, 0.0], [0.0, 13.113, 0.0], [0.0, 0.0, 34.77]], "sites_fractional": [["In", 0.016, 0.053, 0.4902], ["In", 0.3005, 0.2737, 0.473], ["In", 0.9675, 0.4682, 0.4644], ["In", 0.2828, 0.7755, 0.4729], ["In", 0.491, 0.9818, 0.4664], ["In", 0.7662, 0.2581, 0.4737], ["In", 0.4911, 0.5054, 0.4684], ["In", 0.7128, 0.7114, 0.4745], ["Sb", 0.1357, 0.3685, 0.4278], ["Sb", 0.3783, 0.1237, 0.4229], ["Sb", 0.1196, 0.8875, 0.436], ["Sb", 0.3699, 0.6301, 0.4216], ["Sb", 0.6266, 0.3731, 0.4272], ["Sb", 0.8836, 0.1227, 0.4278], ["Sb", 0.632, 0.8663, 0.425], ["Sb", 0.8681, 0.6252, 0.4252], ["In", 0.0045, 0.2504, 0.3786], ["In", 0.2416, 0.994, 0.3794], ["In", 0.0064, 0.7569, 0.3811], ["In", 0.2459, 0.4979, 0.3772], ["In", 0.5047, 0.2518, 0.3776], ["In", 0.7543, 0.9997, 0.3786], ["In", 0.5015, 0.7515, 0.3764], ["In", 0.7479, 0.4975, 0.3777], ["Sb", 0.125, 0.125, 0.33], ["Sb", 0.375, 0.375, 0.33], ["Sb", 0.125, 0.625, 0.33], ["Sb", 0.375, 0.875, 0.33], ["Sb", 0.625, 0.125, 0.33], ["Sb", 0.875, 0.375, 0.33], ["Sb", 0.625, 0.625, 0.33], ["Sb", 0.875, 0.875, 0.33], ["In", 0.0, 0.0, 0.2829], ["In", 0.25, 0.25, 0.2829], ["In", 0.0, 0.5, 0.2829], ["In", 0.25, 0.75, 0.2829], ["In", 0.5, 0.0, 0.2829], ["In", 0.75, 0.25, 0.2829], ["In", 0.5, 0.5, 0.2829], ["In", 0.75, 0.75, 0.2829], ["Sb", 0.125, 0.375, 0.2357], ["Sb", 0.375, 0.125, 0.2357], ["Sb", 0.125, 0.875, 0.2357], ["Sb", 0.375, 0.625, 0.2357], ["Sb", 0.625, 0.375, 0.2357], ["Sb", 0.875, 0.125, 0.2357], ["Sb", 0.625, 0.875, 0.2357], ["Sb", 0.875, 0.625, 0.2357], ["In", 0.0, 0.25, 0.1886], ["In", 0.25, 0.0, 0.1886], ["In", 0.0, 0.75, 0.1886], ["In", 0.25, 0.5, 0.1886], ["In", 0.5, 0.25, 0.1886], ["In", 0.75, 0.0, 0.1886], ["In", 0.5, 0.75, 0.1886], ["In", 0.75, 0.5, 0.1886], ["Sb", 0.125, 0.125, 0.1414], ["Sb", 0.375, 0.375, 0.1414], ["Sb", 0.125, 0.625, 0.1414], ["Sb", 0.375, 0.875, 0.1414], ["Sb", 0.625, 0.125, 0.1414], ["Sb", 0.875, 0.375, 0.1414], ["Sb", 0.625, 0.625, 0.1414], ["Sb", 0.875, 0.875, 0.1414], ["In", 0.985, 0.0112, 0.0937], ["In", 0.2504, 0.2531, 0.0954], ["In", 0.9857, 0.5102, 0.094], ["In", 0.2553, 0.7473, 0.0947], ["In", 0.4956, 0.0042, 0.0942], ["In", 0.746, 0.2552, 0.0911], ["In", 0.4943, 0.5074, 0.0922], ["In", 0.7537, 0.7471, 0.0943], ["Sb", 0.119, 0.3807, 0.0509], ["Sb", 0.379, 0.1392, 0.0469], ["Sb", 0.1191, 0.8762, 0.0551], ["Sb", 0.3776, 0.638, 0.0408], ["Sb", 0.6238, 0.3919, 0.0427], ["Sb", 0.8681, 0.1318, 0.0394], ["Sb", 0.6222, 0.8736, 0.0507], ["Sb", 0.8667, 0.6278, 0.0423], ["In", 0.0351, 0.2347, 0.0007], ["In", 0.2225, 0.0221, 0.0139], ["In", 0.0225, 0.7465, 0.0037], ["In", 0.2098, 0.5366, 0.0066], ["In", 0.4982, 0.2659, 0.9961], ["In", 0.7362, 0.9933, 0.9993], ["In", 0.5228, 0.7574, 0.993], ["In", 0.7192, 0.527, 0.9858], ["Sc", 0.1751, 0.0847, 0.9279], ["Al", 0.4018, 0.6851, 0.7725], ["O", 0.6906, 0.647, 0.5755], ["O", 0.8792, 0.4397, 0.8689], ["Al", 0.7521, 0.2515, 0.7064], ["Sc", 0.9183, 0.4219, 0.9242], ["O", 0.6167, 0.6466, 0.9664], ["Al", 0.3096, 0.9306, 0.7875], ["O", 0.0129, 0.177, 0.5326], ["O", 0.3181, 0.9163, 0.5703], ["O", 0.6216, 0.0232, 0.9599], ["O", 0.6761, 0.5325, 0.7083], ["Sc", 0.8673, 0.7253, 0.7661], ["Sc", 0.6396, 0.9801, 0.6349], ["O", 0.8016, 0.7777, 0.5193], ["O", 0.0687, 0.2667, 0.6539], ["O", 0.6147, 0.5956, 0.4936], ["O", 0.024, 0.6685, 0.8926], ["Sc", 0.6481, 0.0754, 0.7747], ["O", 0.1991, 0.9397, 0.8201], ["O", 0.9326, 0.1109, 0.6122], ["O", 0.475, 0.4492, 0.6539], ["O", 0.0673, 0.1225, 0.8885], ["Al", 0.8288, 0.7983, 0.6392], ["Sc", 0.2905, 0.169, 0.7534], ["O", 0.3065, 0.3983, 0.8877], ["O", 0.7818, 0.6697, 0.6466], ["O", 0.7002, 0.0719, 0.5887], ["O", 0.4254, 0.1579, 0.7267], ["Al", 0.7715, 0.5846, 0.6072], ["O", 0.8953, 0.5724, 0.5893], ["Sc", 0.597, 0.1304, 0.5544], ["Al", 0.4158, 0.1165, 0.6794], ["Sc", 0.8051, 0.8267, 0.8418], ["Sc", 0.9, 0.6771, 0.9271], ["O", 0.9974, 0.0665, 0.8007], ["O", 0.8793, 0.2872, 0.5781], ["O", 0.6464, 0.4532, 0.9339], ["O", 0.0599, 0.4717, 0.9144], ["Al", 0.3713, 0.2236, 0.9192], ["Sc", 0.3982, 0.9665, 0.6222], ["Al", 0.3549, 0.4388, 0.9325], ["O", 0.0294, 0.9164, 0.5905], ["Al", 0.8221, 0.3334, 0.845], ["Sc", 0.87, 0.9009, 0.9185], ["Sc", 0.59, 0.4295, 0.8288], ["Sc", 0.5681, 0.8544, 0.7864], ["O", 0.2158, 0.1615, 0.8207], ["Al", 0.3305, 0.633, 0.5513], ["Sc", 0.63, 0.9074, 0.9215], ["O", 0.4042, 0.2326, 0.6519], ["Sc", 0.6809, 0.6949, 0.6872], ["Al", 0.8837, 0.0844, 0.7724], ["Al", 0.5705, 0.1153, 0.9291], ["Sc", 0.8908, 0.5315, 0.8211], ["O", 0.0969, 0.8788, 0.7555], ["Al", 0.2463, 0.7746, 0.6512], ["Sc", 0.0374, 0.9204, 0.8087], ["O", 0.7146, 0.4792, 0.6282], ["Sc", 0.9361, 0.1859, 0.9117], ["O", 0.1688, 0.7861, 0.6115], ["O", 0.7569, 0.8852, 0.9562], ["O", 0.4352, 0.1235, 0.9436], ["O", 0.2303, 0.4087, 0.6451], ["O", 0.0151, 0.4865, 0.521], ["Sc", 0.5918, 0.3866, 0.6215], ["Sc", 0.6819, 0.3071, 0.9156], ["O", 0.6336, 0.9371, 0.7457], ["O", 0.5278, 0.9083, 0.5996], ["O", 0.2877, 0.5173, 0.5726], ["O", 0.0285, 0.7556, 0.5414], ["O", 0.1998, 0.6602, 0.7549], ["Sc", 0.3576, 0.3654, 0.6764], ["O", 0.5346, 0.689, 0.7816], ["Sc", 0.0448, 0.0624, 0.5745], ["O", 0.2705, 0.0107, 0.7491], ["O", 0.5359, 0.6607, 0.6754], ["O", 0.6051, 0.3898, 0.7755], ["O", 0.089, 0.7367, 0.8122], ["O", 0.6492, 0.1554, 0.8885], ["O", 0.6911, 0.3443, 0.8577], ["O", 0.1102, 0.1045, 0.9826], ["O", 0.0439, 0.5185, 0.8161], ["Sc", 0.1289, 0.3678, 0.6925], ["O", 0.8865, 0.5011, 0.6723], ["O", 0.8263, 0.2972, 0.9286], ["Al", 0.7571, 0.4463, 0.6774], ["O", 0.8574, 0.5634, 0.7635], ["O", 0.1618, 0.8244, 0.6849], ["Al", 0.7142, 0.7711, 0.5581], ["Sc", 0.1867, 0.6024, 0.8148], ["O", 0.8114, 0.7575, 0.8963], ["O", 0.869, 0.0084, 0.731], ["O", 0.2169, 0.2296, 0.7063], ["O", 0.1405, 0.9896, 0.5324], ["O", 0.8819, 0.2152, 0.8575], ["O", 0.4333, 0.4257, 0.8272], ["O", 0.2472, 0.7212, 0.5299], ["O", 0.2312, 0.5995, 0.8711], ["Sc", 0.5164, 0.5216, 0.7031], ["Sc", 0.1411, 0.5932, 0.9177], ["O", 0.7442, 0.9364, 0.8776], ["O", 0.3941, 0.5879, 0.7353], ["O", 0.8641, 0.058, 0.9145], ["O", 0.3664, 0.832, 0.6483], ["O", 0.7971, 0.8348, 0.5907], ["O", 0.5222, 0.0058, 0.8958], ["O", 0.9919, 0.6902, 0.7363], ["O", 0.5463, 0.5904, 0.8589], ["O", 0.2833, 0.0276, 0.8906], ["Sc", 0.1715, 0.1456, 0.6575], ["Sc", 0.8905, 0.0548, 0.6743], ["O", 0.6952, 0.545, 0.8122], ["O", 0.4182, 0.57, 0.5202], ["O", 0.3763, 0.0213, 0.8173], ["Al", 0.0973, 0.7457, 0.7587], ["O", 0.8717, 0.2044, 0.7515], ["O", 0.8409, 0.3832, 0.7979], ["O", 0.5071, 0.0395, 0.6569], ["Sc", 0.9304, 0.2567, 0.6317], ["O", 0.5518, 0.1758, 0.8007], ["O", 0.7401, 0.0311, 0.6726], ["O", 0.4077, 0.3741, 0.4964], ["O", 0.6541, 0.193, 0.7339], ["O", 0.297, 0.6515, 0.6596], ["O", 0.1317, 0.3214, 0.8579], ["O", 0.0901, 0.5431, 0.6859], ["O", 0.8917, 0.344, 0.4912], ["Sc", 0.3535, 0.4432, 0.7684], ["O", 0.2373, 0.4702, 0.9527], ["Sc", 0.0617, 0.1824, 0.8332], ["Sc", 0.2343, 0.5831, 0.7059], ["O", 0.6972, 0.8393, 0.6616], ["O", 0.8038, 0.3747, 0.7231], ["O", 0.451, 0.3891, 0.725], ["O", 0.6058, 0.2289, 0.9557], ["Sc", 0.9819, 0.3306, 0.5395], ["Al", 0.9237, 0.3219, 0.7611], ["Sc", 0.524, 0.2634, 0.7543], ["O", 0.8908, 0.8591, 0.7927], ["O", 0.0271, 0.2985, 0.7963], ["Al", 0.615, 0.6511, 0.8196], ["Sc", 0.829, 0.1336, 0.5634], ["Sc", 0.1602, 0.8357, 0.5591], ["O", 0.756, 0.7599, 0.7304], ["O", 0.6715, 0.7725, 0.8223], ["Sc", 0.7309, 0.4678, 0.7608], ["O", 0.7192, 0.1829, 0.5244], ["O", 0.0235, 0.2922, 0.9438], ["Sc", 0.3109, 0.304, 0.838], ["O", 0.3868, 0.8233, 0.7769], ["O", 0.9615, 0.7356, 0.6351], ["O", 0.4298, 0.6925, 0.5791], ["O", 0.2559, 0.437, 0.72], ["O", 0.3336, 0.307, 0.5805], ["Sc", 0.4753, 0.8744, 0.5471], ["Al", 0.9993, 0.7361, 0.8504], ["O", 0.5258, 0.0177, 0.5239], ["O", 0.0777, 0.0304, 0.6745], ["Sc", 0.3776, 0.5409, 0.8597], ["O", 0.6803, 0.3312, 0.6702], ["Sc", 0.556, 0.6173, 0.5475], ["O", 0.9694, 0.8652, 0.8622], ["O", 0.2994, 0.0518, 0.6652], ["O", 0.8497, 0.2081, 0.6744], ["O", 0.0132, 0.3909, 0.7316], ["O", 0.8869, 0.6832, 0.8283], ["O", 0.4268, 0.5445, 0.9199], ["Sc", 0.5725, 0.5742, 0.9176], ["Sc", 0.1667, 0.955, 0.713], ["Sc", 0.9151, 0.8562, 0.5515], ["O", 0.3954, 0.8735, 0.4935], ["Sc", 0.434, 0.6998, 0.6373], ["O", 0.2509, 0.1943, 0.5221], ["Sc", 0.0427, 0.8592, 0.6438], ["O", 0.911, 0.0072, 0.5368], ["Sc", 0.4074, 0.4263, 0.5512], ["Al", 0.1007, 0.3969, 0.8167], ["O", 0.1206, 0.642, 0.9753], ["O", 0.0939, 0.5514, 0.6001], ["Sc", 0.3925, 0.9733, 0.9288], ["O", 0.7786, 0.0732, 0.8054], ["O", 0.1285, 0.3526, 0.5712], ["Al", 0.2603, 0.0463, 0.842], ["O", 0.5803, 0.9791, 0.8162], ["O", 0.3978, 0.0994, 0.5845], ["Sc", 0.1551, 0.3504, 0.9134], ["O", 0.3556, 0.2862, 0.7817], ["Sc", 0.9646, 0.5322, 0.7217], ["Sc", 0.0123, 0.6039, 0.555], ["O", 0.2253, 0.4402, 0.8049], ["Sc", 0.4985, 0.0882, 0.8431], ["O", 0.5454, 0.2564, 0.588], ["O", 0.9517, 0.7996, 0.9545], ["Sc", 0.2805, 0.0515, 0.549], ["O", 0.2677, 0.9752, 0.9607], ["O", 0.1813, 0.1373, 0.5928], ["O", 0.2394, 0.2218, 0.9282], ["O", 0.3442, 0.6137, 0.8095], ["O", 0.5939, 0.7822, 0.5361], ["O", 0.5378, 0.4743, 0.5738], ["Al", 0.4214, 0.2212, 0.6018], ["Sc", 0.987, 0.5878, 0.6395], ["O", 0.8525, 0.5418, 0.9508], ["O", 0.4131, 0.3289, 0.9499], ["Al", 0.189, 0.4553, 0.5995], ["Sc", 0.7692, 0.0846, 0.8644], ["Sc", 0.755, 0.9137, 0.7116], ["Al", 0.2142, 0.2522, 0.5661], ["O", 0.4938, 0.845, 0.944], ["O", 0.8968, 0.8982, 0.664], ["O", 0.4045, 0.2115, 0.87]]}, "structure_after_r2scan": {"lattice_angstrom": [[13.113, 0.0, 0.0], [0.0, 13.113, 0.0], [0.0, 0.0, 34.77]], "sites_fractional": [["In", 0.0182, 0.054, 0.4895], ["In", 0.2984, 0.2725, 0.4719], ["In", 0.9671, 0.4634, 0.464], ["In", 0.2767, 0.7728, 0.4727], ["In", 0.4899, 0.972, 0.4692], ["In", 0.7623, 0.2543, 0.475], ["In", 0.4865, 0.5067, 0.4676], ["In", 0.7144, 0.7087, 0.4728], ["Sb", 0.1349, 0.3668, 0.427], ["Sb", 0.3825, 0.1194, 0.4245], ["Sb", 0.1188, 0.888, 0.4349], ["Sb", 0.3664, 0.6307, 0.4208], ["Sb", 0.6249, 0.3725, 0.4284], ["Sb", 0.8812, 0.122, 0.4281], ["Sb", 0.6312, 0.8648, 0.4248], ["Sb", 0.8689, 0.621, 0.4247], ["In", 0.0022, 0.2482, 0.3787], ["In", 0.2434, 0.9954, 0.3798], ["In", 0.0054, 0.7559, 0.3812], ["In", 0.2447, 0.497, 0.3768], ["In", 0.5047, 0.2506, 0.3781], ["In", 0.7536, 0.9991, 0.3788], ["In", 0.5004, 0.7509, 0.3764], ["In", 0.746, 0.4949, 0.3777], ["Sb", 0.125, 0.125, 0.33], ["Sb", 0.375, 0.375, 0.33], ["Sb", 0.125, 0.625, 0.33], ["Sb", 0.375, 0.875, 0.33], ["Sb", 0.625, 0.125, 0.33], ["Sb", 0.875, 0.375, 0.33], ["Sb", 0.625, 0.625, 0.33], ["Sb", 0.875, 0.875, 0.33], ["In", 0.0, 0.0, 0.2829], ["In", 0.25, 0.25, 0.2829], ["In", 0.0, 0.5, 0.2829], ["In", 0.25, 0.75, 0.2829], ["In", 0.5, 0.0, 0.2829], ["In", 0.75, 0.25, 0.2829], ["In", 0.5, 0.5, 0.2829], ["In", 0.75, 0.75, 0.2829], ["Sb", 0.125, 0.375, 0.2357], ["Sb", 0.375, 0.125, 0.2357], ["Sb", 0.125, 0.875, 0.2357], ["Sb", 0.375, 0.625, 0.2357], ["Sb", 0.625, 0.375, 0.2357], ["Sb", 0.875, 0.125, 0.2357], ["Sb", 0.625, 0.875, 0.2357], ["Sb", 0.875, 0.625, 0.2357], ["In", 0.0, 0.25, 0.1886], ["In", 0.25, 0.0, 0.1886], ["In", 0.0, 0.75, 0.1886], ["In", 0.25, 0.5, 0.1886], ["In", 0.5, 0.25, 0.1886], ["In", 0.75, 0.0, 0.1886], ["In", 0.5, 0.75, 0.1886], ["In", 0.75, 0.5, 0.1886], ["Sb", 0.125, 0.125, 0.1414], ["Sb", 0.375, 0.375, 0.1414], ["Sb", 0.125, 0.625, 0.1414], ["Sb", 0.375, 0.875, 0.1414], ["Sb", 0.625, 0.125, 0.1414], ["Sb", 0.875, 0.375, 0.1414], ["Sb", 0.625, 0.625, 0.1414], ["Sb", 0.875, 0.875, 0.1414], ["In", 0.9867, 0.0091, 0.0936], ["In", 0.25, 0.2542, 0.0946], ["In", 0.9873, 0.5078, 0.0931], ["In", 0.2554, 0.7474, 0.0943], ["In", 0.4962, 0.0034, 0.0939], ["In", 0.7458, 0.2559, 0.0903], ["In", 0.4965, 0.5054, 0.0914], ["In", 0.7541, 0.7467, 0.0935], ["Sb", 0.1189, 0.3788, 0.0484], ["Sb", 0.3788, 0.1378, 0.0461], ["Sb", 0.1193, 0.8749, 0.0535], ["Sb", 0.3781, 0.6372, 0.04], ["Sb", 0.6234, 0.3893, 0.0406], ["Sb", 0.8685, 0.1284, 0.0391], ["Sb", 0.6211, 0.872, 0.0494], ["Sb", 0.8665, 0.6251, 0.0409], ["In", 0.0337, 0.2304, 0.9988], ["In", 0.2244, 0.0202, 0.0121], ["In", 0.0226, 0.7445, 0.002], ["In", 0.2108, 0.5354, 0.0047], ["In", 0.4968, 0.2613, 0.9938], ["In", 0.736, 0.9912, 0.9975], ["In", 0.5224, 0.755, 0.9911], ["In", 0.7172, 0.5236, 0.9832], ["Sc", 0.1768, 0.0821, 0.9263], ["Al", 0.3985, 0.6844, 0.7704], ["O", 0.6921, 0.6448, 0.5717], ["O", 0.8803, 0.4338, 0.8668], ["Al", 0.7406, 0.2521, 0.7014], ["Sc", 0.9189, 0.4187, 0.9224], ["O", 0.6159, 0.6453, 0.9643], ["Al", 0.3056, 0.9291, 0.7853], ["O", 0.0244, 0.179, 0.5299], ["O", 0.3122, 0.9183, 0.5707], ["O", 0.6217, 0.0213, 0.9584], ["O", 0.6687, 0.5319, 0.7055], ["Sc", 0.8619, 0.72, 0.7657], ["Sc", 0.6349, 0.9757, 0.6359], ["O", 0.7995, 0.7791, 0.5171], ["O", 0.0637, 0.2664, 0.6523], ["O", 0.61, 0.5984, 0.4914], ["O", 0.0203, 0.6634, 0.8919], ["Sc", 0.6456, 0.0744, 0.7724], ["O", 0.1969, 0.9388, 0.8187], ["O", 0.9287, 0.1078, 0.6113], ["O", 0.4707, 0.4502, 0.6511], ["O", 0.0682, 0.1194, 0.887], ["Al", 0.8256, 0.7981, 0.6373], ["Sc", 0.2869, 0.168, 0.7522], ["O", 0.3056, 0.3965, 0.8859], ["O", 0.7784, 0.6698, 0.6436], ["O", 0.6887, 0.0645, 0.5886], ["O", 0.4209, 0.1589, 0.7248], ["Al", 0.7696, 0.5837, 0.6048], ["O", 0.8938, 0.57, 0.5877], ["Sc", 0.5864, 0.1265, 0.5546], ["Al", 0.4143, 0.1217, 0.6773], ["Sc", 0.8016, 0.8219, 0.841], ["Sc", 0.898, 0.6746, 0.9271], ["O", 0.9951, 0.0614, 0.8004], ["O", 0.8757, 0.2785, 0.5758], ["O", 0.6454, 0.4519, 0.9312], ["O", 0.0607, 0.4684, 0.9132], ["Al", 0.3719, 0.2208, 0.9174], ["Sc", 0.3873, 0.972, 0.6225], ["Al", 0.3551, 0.4369, 0.9306], ["O", 0.0275, 0.9168, 0.5883], ["Al", 0.8212, 0.3289, 0.843], ["Sc", 0.871, 0.8984, 0.9168], ["Sc", 0.5889, 0.427, 0.8276], ["Sc", 0.5658, 0.8524, 0.7843], ["O", 0.2163, 0.1597, 0.8183], ["Al", 0.3262, 0.6336, 0.5509], ["Sc", 0.6308, 0.9047, 0.9201], ["O", 0.4052, 0.237, 0.65], ["Sc", 0.6788, 0.6922, 0.6853], ["Al", 0.8831, 0.0807, 0.7715], ["Al", 0.5713, 0.1129, 0.9274], ["Sc", 0.8889, 0.5263, 0.8194], ["O", 0.0899, 0.8743, 0.7556], ["Al", 0.2401, 0.7736, 0.6516], ["Sc", 0.0338, 0.9154, 0.8089], ["O", 0.7101, 0.4803, 0.6257], ["Sc", 0.9359, 0.1829, 0.9097], ["O", 0.1652, 0.7872, 0.6112], ["O", 0.7572, 0.883, 0.9549], ["O", 0.4362, 0.1218, 0.942], ["O", 0.2266, 0.4077, 0.6437], ["O", 0.013, 0.4845, 0.52], ["Sc", 0.5867, 0.3883, 0.6188], ["Sc", 0.6822, 0.3049, 0.9139], ["O", 0.632, 0.9353, 0.7439], ["O", 0.5107, 0.8791, 0.6064], ["O", 0.284, 0.5171, 0.5711], ["O", 0.0249, 0.7554, 0.5402], ["O", 0.1946, 0.6574, 0.7536], ["Sc", 0.3558, 0.3682, 0.675], ["O", 0.5312, 0.6867, 0.7795], ["Sc", 0.0414, 0.064, 0.5732], ["O", 0.2644, 0.0082, 0.7467], ["O", 0.5328, 0.6688, 0.6716], ["O", 0.6032, 0.3852, 0.7748], ["O", 0.0848, 0.7326, 0.8116], ["O", 0.65, 0.1533, 0.8869], ["O", 0.6912, 0.3417, 0.856], ["O", 0.112, 0.1023, 0.9811], ["O", 0.0421, 0.5152, 0.8144], ["Sc", 0.126, 0.3679, 0.6913], ["O", 0.8809, 0.5015, 0.6707], ["O", 0.8266, 0.2945, 0.9267], ["Al", 0.7508, 0.4459, 0.6749], ["O", 0.8531, 0.559, 0.762], ["O", 0.1508, 0.8196, 0.6846], ["Al", 0.7132, 0.7705, 0.556], ["Sc", 0.1843, 0.5996, 0.8131], ["O", 0.8093, 0.7535, 0.8958], ["O", 0.8674, 0.004, 0.7301], ["O", 0.2113, 0.2292, 0.7054], ["O", 0.139, 0.9891, 0.5305], ["O", 0.8811, 0.211, 0.8555], ["O", 0.432, 0.4228, 0.8258], ["O", 0.2411, 0.7199, 0.5292], ["O", 0.2302, 0.5981, 0.8693], ["Sc", 0.5083, 0.529, 0.6987], ["Sc", 0.1408, 0.5912, 0.9161], ["O", 0.7438, 0.9333, 0.8764], ["O", 0.3889, 0.5906, 0.7325], ["O", 0.8647, 0.0547, 0.9127], ["O", 0.3505, 0.8468, 0.652], ["O", 0.7946, 0.835, 0.5887], ["O", 0.5234, 0.0035, 0.8943], ["O", 0.9865, 0.6871, 0.7358], ["O", 0.5435, 0.5896, 0.8567], ["O", 0.2855, 0.0262, 0.8887], ["Sc", 0.1663, 0.1461, 0.6572], ["Sc", 0.8866, 0.054, 0.6741], ["O", 0.6917, 0.5418, 0.81], ["O", 0.4145, 0.5721, 0.5193], ["O", 0.3742, 0.0197, 0.8144], ["Al", 0.0917, 0.7414, 0.7581], ["O", 0.8794, 0.199, 0.7499], ["O", 0.8397, 0.3778, 0.7955], ["O", 0.5034, 0.0429, 0.6542], ["Sc", 0.9257, 0.2547, 0.6302], ["O", 0.5481, 0.1729, 0.7985], ["O", 0.7353, 0.0285, 0.6721], ["O", 0.4027, 0.3762, 0.4943], ["O", 0.6491, 0.1922, 0.7311], ["O", 0.3001, 0.657, 0.6586], ["O", 0.1296, 0.3178, 0.8572], ["O", 0.0859, 0.5421, 0.6842], ["O", 0.8891, 0.3407, 0.4903], ["Sc", 0.3506, 0.4451, 0.7663], ["O", 0.2381, 0.4694, 0.9509], ["Sc", 0.0625, 0.1788, 0.8319], ["Sc", 0.2331, 0.5857, 0.7033], ["O", 0.6955, 0.8375, 0.6601], ["O", 0.794, 0.3716, 0.7193], ["O", 0.45, 0.3934, 0.7231], ["O", 0.6063, 0.2265, 0.9541], ["Sc", 0.9803, 0.3273, 0.5384], ["Al", 0.9268, 0.3161, 0.7607], ["Sc", 0.5196, 0.2639, 0.7529], ["O", 0.887, 0.8546, 0.7922], ["O", 0.0296, 0.2959, 0.7952], ["Al", 0.6121, 0.6482, 0.8173], ["Sc", 0.8184, 0.1259, 0.5646], ["Sc", 0.1561, 0.8364, 0.5588], ["O", 0.7542, 0.7566, 0.7287], ["O", 0.6695, 0.7689, 0.8198], ["Sc", 0.7266, 0.4633, 0.7583], ["O", 0.712, 0.1765, 0.5245], ["O", 0.024, 0.2881, 0.9423], ["Sc", 0.3129, 0.3031, 0.836], ["O", 0.3826, 0.8213, 0.775], ["O", 0.9575, 0.7365, 0.6324], ["O", 0.4242, 0.7011, 0.5765], ["O", 0.2536, 0.4378, 0.7181], ["O", 0.3292, 0.3072, 0.5785], ["Sc", 0.4653, 0.8621, 0.5495], ["Al", 0.9953, 0.7301, 0.8498], ["O", 0.5195, 0.0076, 0.5265], ["O", 0.0737, 0.0281, 0.6732], ["Sc", 0.3761, 0.5391, 0.8579], ["O", 0.6731, 0.33, 0.6657], ["Sc", 0.5531, 0.6184, 0.5459], ["O", 0.9655, 0.8593, 0.8615], ["O", 0.2982, 0.061, 0.6617], ["O", 0.8417, 0.2056, 0.6719], ["O", 0.0083, 0.389, 0.73], ["O", 0.8834, 0.6779, 0.8275], ["O", 0.4265, 0.5423, 0.9177], ["Sc", 0.5716, 0.5736, 0.9155], ["Sc", 0.1559, 0.9502, 0.7134], ["Sc", 0.9134, 0.8566, 0.5502], ["O", 0.3919, 0.8646, 0.4943], ["Sc", 0.445, 0.7386, 0.6339], ["O", 0.2507, 0.1935, 0.5207], ["Sc", 0.0387, 0.8595, 0.6424], ["O", 0.9092, 0.0111, 0.5358], ["Sc", 0.4033, 0.4273, 0.5497], ["Al", 0.1003, 0.3944, 0.8165], ["O", 0.1211, 0.6408, 0.9739], ["O", 0.091, 0.5506, 0.5991], ["Sc", 0.3938, 0.9707, 0.927], ["O", 0.7761, 0.0716, 0.8035], ["O", 0.1252, 0.3527, 0.57], ["Al", 0.2601, 0.0445, 0.8402], ["O", 0.5792, 0.9768, 0.8142], ["O", 0.3999, 0.1009, 0.5822], ["Sc", 0.156, 0.3478, 0.9124], ["O", 0.3543, 0.2867, 0.7791], ["Sc", 0.9606, 0.5302, 0.7202], ["Sc", 0.0112, 0.6031, 0.5539], ["O", 0.2242, 0.4378, 0.8043], ["Sc", 0.4973, 0.0849, 0.8411], ["O", 0.5405, 0.2588, 0.5852], ["O", 0.9536, 0.7992, 0.9529], ["Sc", 0.2773, 0.0525, 0.5479], ["O", 0.2689, 0.9735, 0.959], ["O", 0.1798, 0.1363, 0.5912], ["O", 0.2407, 0.2192, 0.9269], ["O", 0.3424, 0.6079, 0.8064], ["O", 0.5913, 0.7834, 0.5361], ["O", 0.5349, 0.4757, 0.5709], ["Al", 0.4176, 0.2234, 0.6], ["Sc", 0.9833, 0.5879, 0.6383], ["O", 0.8508, 0.5373, 0.9489], ["O", 0.4141, 0.327, 0.9475], ["Al", 0.1862, 0.4551, 0.5983], ["Sc", 0.7688, 0.0816, 0.8626], ["Sc", 0.7548, 0.9092, 0.7109], ["Al", 0.2098, 0.2517, 0.5643], ["O", 0.4944, 0.8416, 0.9419], ["O", 0.8927, 0.8985, 0.6619], ["O", 0.4042, 0.209, 0.8682]]}, "definitions": "The barrier for holes is the channel's valence edge less the insulator's, and that for electrons is the insulator's conduction edge less the channel's. By our own rule, the glass's valence edge passes over one filled level for every 20 anions, which in oxides usually puts it 0.2 to 0.7 eV under the highest, and with nitrogen can put it further. Its conduction edge passes over up to as many empty levels that are spread over fewer than ten atoms.", "notes_on_the_results": {"caveats": ["The channel has next to no gap in this calculation, and any that the real one has would lower the barrier for electrons."]}, "run_times": ["r²SCAN and HSE06 on the channel's crystal in our DFT code (8 atoms): 59 s on 16 vCPUs (AMD EPYC).", "melt, quench and vibrations of the glass with PET-MAD, 6 runs (110 atoms): 3,512 to 3,776 s each on 4 vCPUs (AMD EPYC).", "r²SCAN relaxation of the glass in our DFT code, 6 runs (110 atoms): 151 to 468 s each on 16 vCPUs (AMD EPYC).", "levels of the glass in our DFT code, once with HSE06 and twice with dielectric-dependent PBE0, 6 runs (110 atoms): 297 to 659 s each on 16 vCPUs (AMD EPYC, Intel Xeon).", "melt and quench of the insulator on the channel with PET-MAD, 10 runs (300 atoms): 729 to 1,687 s each on 16 vCPUs (AMD EPYC, Intel Xeon).", "r²SCAN relaxation of the stack in our DFT code, 10 runs (300 atoms): 378 to 933 s each on 16 vCPUs (AMD EPYC, Intel Xeon)."]}